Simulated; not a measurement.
{"formula": "KCo2Se2", "space_group": "I4/mmm", "property": "Raman spectrum", "method": {"name": "harmonic modes at Γ, from force constants by displacements in r²SCAN", "program": "The DFT code, with our own scripts for the modes and their symmetries", "known_error": "In our tests on 11 magnets with a gap, ten of them with a U, half of 62 measured Raman lines were met within 1.2%, and nine in ten within 3.8%."}, "notes": ["Only a few kinds of bond are examined in naming a mode's motion, so it may also stretch others.", "The magnetic order has less symmetry than the atoms, and the modes are averaged over its domains, so any splitting that it causes is left out.", "Scattering by magnons is left out.", "The remaining notes are on the crystal's structure and ground state.", "r²SCAN's large moments can open a gap in a chalcogenide or pnictide of Fe, Co or Ni that is really a metal, as FeSe is, though a real gap may also be over twice as wide.", "r²SCAN can choose the wrong magnetic order, or give one to a crystal that really has none.", "r²SCAN puts the magnetic metals Cr, Fe and Co too low in energy beside many of their compounds, so this crystal's energy above the hull may be too high."], "caution": "The crystal's structure or ground state is in some doubt; see the notes after the results.", "values": {"lines_allowed_by_symmetry": 4, "strongest_line_cm-1": null, "strongest_line_percent_of_area": null, "strongest_line_efficiency_1e-9_per_cm_per_sr": null, "total_efficiency_1e-9_per_cm_per_sr": null, "lines": [{"frequency_cm-1": 108, "symmetry": "Eg", "kinetic_energy_and_motion": "Se 69%, Co 31%"}, {"frequency_cm-1": 177, "symmetry": "B1g", "kinetic_energy_and_motion": "Co 100%; stretches Co–Se"}, {"frequency_cm-1": 193, "symmetry": "A1g", "kinetic_energy_and_motion": "Se 100%"}, {"frequency_cm-1": 211, "symmetry": "Eg", "kinetic_energy_and_motion": "Co 69%, Se 31%; stretches Co–Se"}], "optical_modes_by_where_symmetry_allows_them": {"Raman": "A1g + B1g + 2Eg", "infrared": "2A2u + 2Eu"}}, "structure": {"cell": {"a": 3.817, "c": 14.336}, "sites": [["K", "2a", 0, 0, 0], ["Co", "4d", 0, 0.5, 0.25], ["Se", "4e", 0, 0, 0.3561]], "relaxed_in": "r²SCAN", "starting_structure": "a calculated one from the Materials Project"}, "ground_state": {"method": "r²SCAN", "program": "dft", "energy_above_hull_meV_per_atom": 45, "magnetic_order": "antiferromagnetic", "kind_of_order_is_decided_in_this_method": false}, "notes_on_the_results": {"notes": ["The lines' areas aren't calculated. The DFT code gives a magnet's only in a GGA, and in PBEsol without a U this one has no gap, or almost none.", "A separate calculation of its harmonic spectrum, by frozen waves, found no imaginary mode at its own wavevectors.", "The remaining notes are on the crystal's structure and ground state.", "In its magnetic order, a distortion strains the crystal by up to 0.4% and shifts atoms by up to 0.09 Å, which is averaged out in the structure that is given."]}, "run_times": {"this_property": ["r²SCAN finite-difference Γ-point phonons with their ground state (20 atoms, 135 k-points, spin-polarised): 29 min on 16 vCPUs (AMD EPYC).", "PBEsol single point (20 atoms, 45 k-points, spin-polarised): 28 s on 4 vCPUs (Intel Xeon).", "Together these used 7.9 vCPU-hours."]}}